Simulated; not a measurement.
{"film": "amorphous In–Zn oxide (In:Zn = 1:2)", "defect": "one H in an oxygen vacancy", "method": "Plane-wave PAW DFT in VASP 6.6.1, with the potentials In_d, Ga_d_GW, Zn, O and H, at 450 eV, in a periodic amorphous cell of about 72 metal atoms, made self-consistent at the one k-point (¼, ¼, ¼). Each run begins with a rough one in PBEsol, which in a charged cell gives a BRMIX warning, as it starts from neutral atoms. Every run is a single point at a structure that r²SCAN relaxed in our DFT code, in a cell that a learned potential had quenched. A defect's structure is a minimum from a search about one site. It needn't be the lowest there, nor its charge the stable one. The cell has one defect for about 100 O, and a uniform background cancels any charge. Its O are matched to the perfect film's by the least movement, which also names any vacant site, and a distance from the defect is from the nearest of that site and its H. r²SCAN and LAK are meta-GGAs, and HSE06 is a screened hybrid. A shift is a core electron's binding energy, as XPS sees it, less its element's mean in the perfect cell. An initial-state shift has no hole, and is that of the depth of r²SCAN's 1s level, for the metals too. A shift with the hole comes from the cost in total energy of taking an electron from one atom's O 1s, In 3d, Ga 2p or Zn 2p shell and out of the cell, while the valence electrons relax, without spin, and the atoms and the other core electrons are held. That cost less the 1s level's depth is set against its mean over eight O, or two atoms of that metal, drawn at random from the perfect cell, and the difference is added to the initial-state shift. A defect's cell is aligned with the perfect one on the levels of the half of the atoms that lie furthest from the defect. The atoms described are any hydroxyl's O, the nearest metal to any H on metal and, where electrons are trapped, the nearby metal or pair of metals whose spheres gain most s electrons in r²SCAN. Beside an H, those must also match the metals that hold the electrons in our DFT code. If that leaves no O or no metal, the most changed one is added, which is that within 4 Å whose 1s level the defect moves most, up or down. In, Ga and Zn count as bonded to O within 2.65, 2.35 and 2.5 Å, and to H within 2.45, 2.2 and 2.25, and H to O within 1.3.", "film's_making": "The film is modelled by 7 cubic, periodic and stoichiometric cells of 156 atoms, with no surface and no hydrogen of their own. A learned potential cooled each from a melt, at 10 K/ps from 1,900 to 700 K, at no pressure. 1 more of this film's cells was dropped for beginning to crystallise. r²SCAN relaxed the cells to zero pressure, though a cube keeps a shear stress of about 1 GPa, and aged them: it put a vacancy (neutral, and +2) or a proton at each O, or a hydride beside each metal atom, relaxed, undid that and relaxed again, and kept any form that was over 0.04 eV lower with no O–O or metal–metal bond. A wider search can still find lower ones. A sputtered or ALD film isn't made so, and its structure may differ.", "known_errors": "An initial-state shift can have the wrong sign beside a defect: in our first 450 or so defects, r²SCAN's hole added 0.4 to 1.0 eV at a hydroxyl, and took 0.3 to 1.0 eV from a metal with trapped electrons, 0.2 ± 0.1 from a hydride's metal and 0.1 ± 0.2 from an O beside a vacancy. Beside a charged defect that was alone, with no free carriers, the shifts would be roughly 0.2 eV higher for each positive charge and lower for each negative one, which can be 100% of them, and that isn't added. The few drawn atoms leave the zero of the shifts with a hole unsure by about 0.04 eV, or 8% of a shift of 0.5 eV. In five defects' cells, a cutoff of 600 eV or four k-points moved r²SCAN's shifts by at most 0.01 eV, or 2% of their mean size. Between gases, such shifts were within about 5% of those of PySCF with all electrons, though each metal had only two or three gases. No larger cell was tried, and no second code has repeated a film.", "lab_check": "Against hydroxyls' measured O 1s shifts in eight crystalline hydroxides and oxyhydroxides, r²SCAN's were 14% (0.16 eV) off on average, mostly too small, which passes our bar of 25%. LAK's and HSE06's were 12% off. In amorphous InGaZnO₄, ZnGa₂O₄ and ZnAl₂O₄, seven separations of O 1s from a metal's line, less the same in that metal's own oxide, were 92% (0.23 eV) off in r²SCAN, which misses that bar, though the sources themselves scatter by 0.1 to 0.3 eV. The shifts of metal–metal bonds in GaSe and InSe had the right sign and were 33% too small, but are too few for a test. No shift at a vacancy or a hydride was checked.", "series": "XPS shifts: single H atoms in oxygen vacancies in amorphous In–Zn oxide (In:Zn = 1:2)", "cell": {"name": "cell 1, site 98", "atoms_with_no_defect": "In24 Zn48 O84", "side_Å": 12.46, "film's_density_g/cm³": 6.17}, "charge": "−1", "hydrogen_is": "H on metal", "metals_about_the_vacant_site_in_the_perfect_film": "In4", "atoms_within_4_Å_of_the_defect_or_described_below,_by_their_numbers_in_this_cell,_xyz_in_Å": "the vacant site: 0.21 -0.37 -1.03; H 155: 0.00 0.00 0.00; In 0: -1.76 0.22 -0.27; In 9: 0.64 -2.22 -0.79; In 6: 1.84 0.83 0.76; In 13: 0.88 -0.56 -3.23; O 145: 2.19 -1.30 0.54; O 117: -1.96 -0.77 1.72; O 74: 0.66 2.57 0.60; O 150: -1.29 1.88 -1.56; Zn 36: 0.83 2.35 -1.63; O 119: 1.19 0.33 2.72; O 116: 2.56 1.48 -1.15; O 107: -1.38 -2.93 -0.30; O 93: 0.66 1.57 -3.50; O 90: 2.87 -0.97 -2.73; O 148: -1.09 -0.69 -3.95; In 20: -0.89 0.26 3.14; O 87: -2.84 1.81 0.85; O 140: -3.41 -0.77 -0.88; O 139: 0.15 -2.64 2.63; In 11: 2.10 -1.59 2.68; In 15: -1.49 1.75 -3.63; Zn 51: 3.98 0.19 -1.68; O 82: 0.94 -3.15 -3.70; In 17: -1.83 -2.96 1.87", "about_this_form": ["A wider search in r²SCAN has since found a lower form at this site and charge.", "In r²SCAN this form's highest filled level lies over the conduction edge or within 0.3 eV of it, so in a larger cell the band may take its electrons.", "Its H is bonded as at charge +1, and metals nearby trap the two further electrons. Except in Ga-rich films with no In, such forms nearly always lie over their site's form at +1 in HSE06, even with the Fermi level at the conduction edge."], "atoms": [{"line": "O 1s of atom 82", "is": "the most changed O within 4 Å", "neighbours_(and_how_many_O_each_metal_has)": "Zn at 1.96 Å (4 O), Zn at 2.04 Å (5 O), Zn at 2.06 Å (4 O), Zn at 2.09 Å (4 O), In at 2.63 Å (5 O)", "from_the_defect_Å": 3.93, "in_the_perfect_film": "Zn at 2.07 Å (4 O), Zn at 2.09 Å (4 O), Zn at 2.16 Å (4 O), In at 2.25 Å (5 O), In at 2.60 Å (6 O)", "moved_from_there_Å": 0.86, "initial-state_shift_in_r²SCAN_eV": 0.19, "of_which_the_change_from_the_perfect_film_eV": -0.45, "shift_with_the_hole_eV": {"r²SCAN": 0.06, "LAK": 0.01, "HSE06": 0.03}}, {"line": "In 3d of atom 0", "is": "the nearest metal to an H on metal", "neighbours": "O at 2.03, 2.15, 2.23 and 2.23 Å; H at 1.79 Å; nearest metal Zn at 2.87 Å", "from_the_defect_Å": 1.79, "in_the_perfect_film": "O at 2.04, 2.11, 2.12, 2.20 and 2.26 Å; nearest metal Zn at 2.84 Å", "moved_from_there_Å": 0.18, "initial-state_shift_in_r²SCAN_eV": 0.2, "of_which_the_change_from_the_perfect_film_eV": 0.06, "shift_with_the_hole_eV": {"r²SCAN": -0.04, "LAK": -0.05, "HSE06": -0.05}}, {"line": "In 3d of atom 9", "is": "a metal with a share of the trapped electrons", "neighbours": "O at 2.20, 2.21 and 2.23 Å; H at 2.44 Å; nearest metal In at 2.96 Å", "from_the_defect_Å": 1.91, "in_the_perfect_film": "O at 2.11, 2.12, 2.13, 2.17 and 2.25 Å; nearest metal Zn at 3.00 Å", "moved_from_there_Å": 0.22, "s_electrons_gained_in_r²SCAN": 0.22, "initial-state_shift_in_r²SCAN_eV": 0.4, "of_which_the_change_from_the_perfect_film_eV": -0.03, "shift_with_the_hole_eV": {"r²SCAN": -0.37, "LAK": -0.35, "HSE06": -0.41}}, {"line": "In 3d of atom 13", "is": "a metal with a share of the trapped electrons", "neighbours": "O at 2.09, 2.10, 2.17, 2.21 and 2.63 Å; nearest metal In at 2.96 Å", "from_the_defect_Å": 2.31, "in_the_perfect_film": "O at 2.06, 2.08, 2.12, 2.23, 2.26 and 2.60 Å; nearest metal Zn at 3.04 Å", "moved_from_there_Å": 0.21, "s_electrons_gained_in_r²SCAN": 0.06, "initial-state_shift_in_r²SCAN_eV": 0.05, "of_which_the_change_from_the_perfect_film_eV": 0.02, "shift_with_the_hole_eV": {"r²SCAN": -0.46, "LAK": -0.51, "HSE06": -0.5}}], "other_atoms_within_4_Å": {"columns": "the atom (and its neighbours), its distance from the defect in Å, its initial-state shift in r²SCAN, and the change in that from the perfect film, in eV", "rows": ["In 6 (5 O and 1 H, was 6 O) 2.16 -0.07 -0.22", "O 145 (In3Zn) 2.60 0.01 -0.18", "O 117 (In3Zn) 2.72 0.09 -0.10", "O 74 (InZn3) 2.72 -0.50 -0.17", "O 150 (In2Zn2) 2.75 0.18 0.05", "Zn 36 (5 O) 2.85 -0.12 0.01", "O 119 (In3, was In3Zn) 2.99 -0.19 -0.30", "O 116 (InZn3) 2.99 -0.14 0.00", "O 107 (In3Zn) 3.10 -0.23 -0.08", "O 93 (In2Zn2) 3.18 0.17 -0.06", "O 90 (In2Zn2) 3.21 -0.41 -0.15", "O 148 (In2Zn2) 3.21 -0.20 -0.09", "In 20 (5 O) 3.27 0.28 0.02", "O 87 (InZn3) 3.47 0.25 0.08", "O 140 (In2Zn) 3.61 -0.68 -0.06", "O 139 (In2Zn2) 3.73 -0.27 -0.05", "In 11 (6 O) 3.75 -0.59 -0.21", "In 15 (6 O) 3.76 -0.01 0.04", "Zn 51 (4 O) 3.87 -0.21 -0.08", "In 17 (6 O) 3.96 -0.43 -0.10"]}, "initial-state_shifts_in_r²SCAN_of_the_cell's_83_O": {"mean_change_from_the_perfect_film_of_the_14_within_4_Å_eV": -0.11, "greatest_eV": {"here": 0.65, "at_the_same_sites_in_the_perfect_film": 0.64}, "number_over_+0.8_eV": {"here": 0, "at_the_same_sites_in_the_perfect_film": 0}}, "rough_addition_to_the_shifts_beside_the_defect_if_it_were_alone,_with_no_background_or_free_carriers,_as_a_point_charge_in_the_film's_calculated_static_permittivity_eV": -0.19, "mean_seconds_for_one_hole_on_16_vCPUs,_with_the_last_two_starting_from_r²SCAN's_orbitals": {"the start in PBEsol": 200, "r²SCAN": 321, "LAK": 375, "HSE06": 1911}, "run_times": ["r²SCAN ground state, with core levels and field gradients, in VASP, 2 runs (156 atoms): 585 to 613 s each on 16 vCPUs (AMD EPYC).", "single points with a core hole in r²SCAN, then LAK, then HSE06, in VASP, 4 runs (156 atoms): 2,751 to 2,869 s each on 16 vCPUs (AMD EPYC, Intel Xeon).", "LAK ground state, with core levels and field gradients, in VASP (156 atoms): 778 s on 16 vCPUs (AMD EPYC).", "HSE06 ground state, with core levels and field gradients, in VASP (156 atoms): 2,932 s on 16 vCPUs (AMD EPYC)."]}